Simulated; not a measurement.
{"formula": "La2TiPt4Sn3", "space_group": "P-4m2", "property": "orbital make-up of the electronic states", "method": {"name": "r²SCAN, with Löwdin's projections of the states", "program": "our DFT code", "known_error": "In our tests on 61 crystals, our DFT code and VASP agreed within 0.05 eV on a centre and 1 point on a share nine times in ten, but another choice of orbitals often changes a share by 10 to 60% of itself, and typically moves a centre by 0.1 eV, or by 0.3 for an early metal's d and 0.7 for a metal's p."}, "notes": ["Our DFT code projects the states on free atoms' orbitals, made orthogonal by Löwdin's method, and our own script averages over energy, so counts and shares are approximate.", "A shell's centre is the mean energy of the middle 80% of its filled states, over all its element's atoms, and its marks are the means around their 10% and 90% points. Its count includes its share of the bonds, so a formally empty shell has one too.", "Energies are from the Fermi level, and states are counted down to −12 eV, or −17 for La 5d, Ti 3d, Sn 5s and Sn 5p. A shell may have gaps between its marks, so its centre is a mean and needn't be a level. Weight in a distant band can pull a mark far out, and the centre too.", "Densities of states are of both spins, and are converged to about 5%, except beside narrow peaks and in dips. Those at the Fermi level are averaged over about 0.1 eV, so beside a steep edge they take in its tail.", "The rest of the states lies in shells that aren't named, such as most elements' outer s, or in no orbital, as between the atoms. Most metals' empty p shells aren't projected on, so their neighbours' counts and shares take in part of that weight.", "The d shell of La is wide enough to take in part of the neighbours' states, so its weight in the filled states and at the Fermi level can be too high.", "The f shell of La is empty in the free atom, so its count is mixed in from other states, and its weight in the filled states and at the Fermi level depends much on the projection.", "These states are calculated without spin–orbit coupling, which would split Pt 5d and Sn 5p.", "The remaining notes are on the crystal's structure and ground state.", "r²SCAN can give a metal moments that are too large, or that the real one lacks, and can choose the wrong order."], "structure": {"cell": {"a": 4.547, "c": 10.739}, "sites": [["La", "2g", 0, 0.5, 0.2553], ["Ti", "1a", 0, 0, 0], ["Pt", "1c", 0.5, 0.5, 0.5], ["Pt", "1d", 0, 0, 0.5], ["Pt", "2g", 0, 0.5, 0.8734], ["Sn", "1b", 0.5, 0.5, 0], ["Sn", "2g", 0, 0.5, 0.6301]], "relaxed_in": "r²SCAN", "starting_structure": "a calculated one from the Alexandria database"}, "values": {"filled_shells": {"La 5d": {"electrons_per_atom": 2.1, "centre_eV": -2.31, "lower_mark_eV": -6.7, "upper_mark_eV": -0.3}, "La 4f": {"electrons_per_atom": 0.2, "centre_eV": -1.86, "lower_mark_eV": -4.7, "upper_mark_eV": -0.2}, "Ti 3d": {"electrons_per_atom": 2.7, "centre_eV": -1.92, "lower_mark_eV": -4.5, "upper_mark_eV": -0.3}, "Pt 5d": {"electrons_per_atom": 9.0, "centre_eV": -3.62, "lower_mark_eV": -4.9, "upper_mark_eV": -2.0}, "Sn 5s": {"electrons_per_atom": 1.4, "centre_eV": -8.1, "lower_mark_eV": -9.4, "upper_mark_eV": -2.6}, "Sn 5p": {"electrons_per_atom": 2.8, "centre_eV": -3.34, "lower_mark_eV": -5.6, "upper_mark_eV": -0.6}}, "states_at_the_fermi_level_per_eV_per_atom": 0.6, "mean_states_per_eV_per_atom_in_ranges_from_the_fermi_level": {"−1.5 to 0 eV": 0.65, "−0.3 to 0 eV": 0.58, "0 to 0.3 eV": 0.63, "0 to 1.5 eV": 0.6}, "shares_at_the_fermi_level_percent": {"La 5d": 28, "Sn 5p": 21, "Pt 5d": 19, "Ti 3d": 18, "La 4f": 3, "Sn 5s": 2, "the rest": 10}, "states_at_the_fermi_level_per_eV_per_atom_of_its_element": {"La 5d": 0.84, "La 4f": 0.095, "Ti 3d": 1.06, "Pt 5d": 0.28, "Sn 5s": 0.032, "Sn 5p": 0.42}}, "ground_state": {"method": "r²SCAN", "program": "our DFT code", "energy_above_hull_meV_per_atom": 82, "magnetic_order": "antiferromagnetic"}, "notes_on_the_results": {"notes": ["Within 1.5 eV of the Fermi level the density of states, per eV and atom and averaged over about 0.1 eV, is highest (1.10) at −0.60 eV. It stays above half of that from −1.03 to −0.43 eV. Within 1.5 eV of the Fermi level it is lowest (0.26) at +0.80 eV."]}, "run_times": {"this_property": ["Our DFT code, r²SCAN single point with density of states (20 atoms, 192 k-points, 675-point k-mesh for the density of states, spin-polarised): 3.7 min on 16 vCPUs (Intel Xeon)."]}}